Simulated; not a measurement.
{"formula": "C9H10AgNO2", "space_group": "P2_1", "property": "surface energy and band edges", "of": {"face": "(0 1 2)", "terminations": ["H (out of CNH3), with CH2 (out of Ag2C3H2) at 0.62 Å, half a plane of C at 0.93 Å, 2 C at 1.60 Å, CH3 (out of CH4) at 1.88 Å, CH at 2.54 Å, 2 H (out of CH2) at 2.73 Å, O at 2.98 Å, 2 H at 3.39 Å, CNH2 (out of CNH3) at 3.74 Å and CH at 3.96 Å beneath it as cut", "H (out of CNH3), with H at 0.64 Å, C (out of CH2) at 1.04 Å, C at 1.39 Å, 2 H at 1.69 Å, H (out of CH4) at 1.89 Å, C at 2.01 Å, OH at 2.35 Å, ONH at 2.58 Å, half a plane of C at 2.82 Å, Ag2C2 (out of Ag2C3H2) at 3.09 Å, C2O at 3.32 Å, CH at 3.52 Å, CNH2 (out of CNH3) at 3.73 Å and 2 H at 4.08 Å beneath it as cut"]}, "method": {"name": "r²SCAN+rVV10 on a slab, with HSE06 for the band edges that are marked so", "program": "dft", "known_error": "In our tests on ten faces, ionisation energies were on average 0.4 eV off in HSE06 and 0.8 in r²SCAN, and up to 1.1 and 1.7 too low (MgO), and seven faces' affinities 0.3 and 0.4 eV off on average, and up to 0.9 and 1.2; the surface energy is untested."}, "notes": ["Layers, chains or molecules can stay where the learned potential left them, with forces under the limit, so the outer atoms' moves are unsure.", "The cut isn't flat, but goes round some atoms.", "The cut breaks only hydrogen bonds, 0.9 H···O (1.89 Å) per nm², for the two new faces together.", "The slab's two sides differ, so its energy and stress are their means, and any pair of numbers is in the order of the terminations.", "The slab is bare and stoichiometric. A learned potential (PET-OMat) chose its cut and starting positions, from which r²SCAN+rVV10 relaxed it, with its middle held. A reconstruction may have been missed.", "The remaining notes are on the crystal's structure and ground state.", "r²SCAN+rVV10 puts Cu's and Ag's filled d levels too high, so such a compound's gap is typically 0.6 to 1.1 eV too narrow, and can close."], "caution": "Some of these results are doubtful; see the notes after them.", "structure": {"cell": {"a": 7.23, "b": 6.264, "c": 9.706, "beta": 105.96}, "sites": [["Ag", "2a", 0.077, -0.0081, 0.1127], ["C", "2a", 0.0435, 0.4342, 0.2689], ["C", "2a", 0.0524, 0.1348, 0.4257], ["C", "2a", 0.0513, 0.7644, 0.6862], ["C", "2a", 0.2365, 0.4768, 0.3367], ["C", "2a", 0.2433, 0.1797, 0.4954], ["C", "2a", 0.2636, 0.7285, 0.7482], ["C", "2a", 0.3161, 0.5214, 0.8346], ["C", "2a", 0.3358, 0.3512, 0.4516], ["C", "2a", 0.465, 0.0141, 0.112], ["O", "2a", 0.385, 0.1076, -0.0022], ["O", "2a", 0.3766, 0.921, 0.1919], ["N", "2a", 0.2292, 0.516, 0.9552], ["H", "2a", 0.02, 0.5033, 0.5386], ["H", "2a", 0.0374, 0.0371, 0.8171], ["H", "2a", 0.2821, 0.64, 1.0228], ["H", "2a", 0.2771, 0.3786, 1.0104], ["H", "2a", 0.2647, 0.3827, 0.7667], ["H", "2a", 0.3072, 0.6115, 0.3021], ["H", "2a", 0.3191, 0.0842, 0.5866], ["H", "2a", 0.3267, 0.8629, 0.8172], ["H", "2a", 0.3325, 0.7201, 0.661], ["H", "2a", 0.4829, 0.3884, 0.5098]], "relaxed_in": "r²SCAN+rVV10", "starting_structure": "a measured one from the Crystallography Open Database", "slab": {"atoms": 276, "thickness_A": 22.5, "surface_cell": {"a": 7.23, "b": 16.27, "gamma": 73.7}}}, "values": {"mean_surface_energy_J_per_m2": 0.17, "ionisation_energy_eV": [5.42, 5.22], "electron_affinity_eV": [1.68, 1.48], "ionisation_energy_hse06_eV": [6.09, 5.87], "electron_affinity_hse06_eV": [1.3, 1.07], "mean_tensile_surface_stress_averaged_over_directions_N_per_m": 0.0, "outer_atoms_move_out_from_slab_middle_A": [{"H": -0.65}, {"H": -0.17}]}, "ground_state": {"method": "r²SCAN+rVV10", "program": "dft", "energy_above_hull_meV_per_atom": 170, "magnetic_order": "none"}, "notes_on_the_results": {"notes": ["Relaxing moves H atoms by up to 1.2 Å, so the values are of a face that has rearranged, and may no longer end as it was cut.", "The remaining notes are on the crystal's structure and ground state.", "Its volume ends 6% smaller than in the measured structure from which it began. The calculation leaves out thermal and zero-point expansion."]}, "run_times": {"this_property": ["The learned potential PET-OMat, first guess at the structure, which DFT may not use (46 atoms): 20 s on 4 vCPUs (AMD EPYC).", "The learned potential PET-OMat, screening and relaxations of candidate slabs, 8 runs: from 7 s (at most 128 atoms) to 14 min (at most 200 atoms, 10 faces) on 16 vCPUs, summing to 37 min.", "r²SCAN+rVV10 relaxation in a fixed cell, 6 runs (cell with vacuum): from 88 s (92 atoms, 9 k-points, 13 steps) to 3.9 min (184 atoms, 3 k-points, 22 steps) on 16 vCPUs, summing to 16 min.", "r²SCAN+rVV10 single point, 16 runs: from 11 s (46 atoms, 36 k-points) to 2.5 min (276 atoms, 6 k-points, cell with vacuum) on 16 vCPUs (Intel Xeon), summing to 12 min.", "r²SCAN+rVV10 single point with band energies, 4 runs: from 8 s (46 atoms, 18 k-points, bands at 1 k-point) to 6.5 min (276 atoms, 6 k-points, bands at 17 k-points, cell with vacuum) on 16 vCPUs (Intel Xeon), summing to 11 min.", "r²SCAN+rVV10 single point with band energies (46 atoms, 12 k-points, bands at 1 k-point): 13 s on 4 vCPUs (Intel Xeon).", "HSE06 single point with band energies (46 atoms, 12 k-points, bands at 2 k-points): 29 s on 16 vCPUs (Intel Xeon).", "HSE06 single point, 3 runs (cell with vacuum): from 44 s (92 atoms, 4 k-points) to 2.6 min (184 atoms, 2 k-points) on 16 vCPUs (Intel Xeon), summing to 4.3 min.", "Together these used 22 vCPU-hours.", "These runs were for 4 cuts of its faces together."]}}